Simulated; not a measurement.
{"fragment": "Al(C2H5)(acac)", "formula": "AlC7H12O2", "abbreviations": {"acac": "acetylacetonate, C5H7O2"}, "face": "RuAl(110)", "about": "Part of a network of reactions for the thermal atomic layer deposition of RuAl on itself. The slab was cut from the crystal at rev-vdW-DF2's lattice (a = 2.993 Å), and is 6.3 Å thick, with its lowest 50% of atoms held and Al and Ru outermost. In rev-vdW-DF2 its surface energy is 42% above that of the lowest face that was tried, (100), at chemical potentials midway between those of the film's equilibria with its two neighbouring solids. In rev-vdW-DF2's tests of this slab with Cl, CO and an adatom, a finer k-mesh than the energies' moved an energy of adsorption by up to 0.007 eV (0.4%), a wider cell (where the site was the same) by 0.01 eV (0.6%), and more held layers by 0.05 eV (2.7%), where the percentages are of those energies' mean size. The clean slab has no moment in rev-vdW-DF2, but r²SCAN+rVV10 has a magnetic state that is 1 meV an atom lower, which isn't used.", "method": "Plane-wave PAW DFT. rev-vdW-DF2 made the structures and vibrations, from starts that learned potentials proposed, and r²SCAN+rVV10, optB88-vdW and RPBE are single points on those structures. optB88-vdW is close kin to rev-vdW-DF2, so their agreement shows little, and RPBE has no dispersion, so it binds large fragments too weakly. A star marks what is adsorbed. Each fragment is alone in its cell on a clean face, where a film that grows is crowded and rough. Energies are electronic, with no zero-point energy unless they say so. The slab is Al56Ru56, with its lowest 56 atoms held, in a cell of 1.77 nm² by 25 Å, with a dipole correction. Its k-mesh is 2×2 shifted for structures and 3×3 shifted for energies, which are extrapolated from a Gaussian smearing of 0.2 eV. Each energy had a search for lower electronic states. rev-vdW-DF2's also tested for a magnet, and the other methods have spin only where it found one. Free molecules and solids were relaxed in rev-vdW-DF2 too, in cells and meshes of their own, and each method has one cutoff for them and the slab. Atoms count as bonded within 1.22 times the sum of their covalent radii plus 0.1 Å, and hollows of different stacking aren't told apart. Wavenumbers are with the slab held still, so by the reduced mass the stretch of a bond to one of its atoms is too low, by up to about half where that atom is much the lighter.", "search": "The learned potential PET-MAD relaxed 112 starts, which were made by docking it at random sites. It then tried 96 changes to the lowest. Another learned potential relaxed 144 more starts. DFT relaxed 4 of the proposed structures.", "known_errors": ["Against 9 binding energies of H, O and small molecules on Ru, Rh and Ir, derived from measurements, the mean absolute error was 0.33 eV (29% of the mean size) in rev-vdW-DF2, 0.49 (43%) in r²SCAN+rVV10, 0.33 (29%) in optB88-vdW and 0.29 (25%) in RPBE. In rev-vdW-DF2, all of them were too strong. RPBE's error is mostly that of NH₃ and two alkanes, which it binds too weakly or not at all. In rev-vdW-DF2, 7 differences between them of over 0.2 eV (0.61 on average) were 25% off, and 100% had the right sign. So rev-vdW-DF2 missed our pass mark (0.2 eV and 25%, with differences under 50% off and 85% right in sign). Trends between faces are barely tested. No measured case had a halogen, a precursor or a large ligand, or was on Mo or a compound.", "In all 26 whole reactions that were checked against tabulated enthalpies (of metal halides, carbonyls and RuO₄), all four methods put the way from the gaseous precursor to the film too far uphill, by a mean 1.6 to 1.9 eV a molecule (47% to 57% of the mean size). Their spread doesn't show this error, and how it's shared among the steps is unknown.", "A random 75 early fragments were searched again, about three times as hard and from another seed. In rev-vdW-DF2 that found a state over 0.1 eV lower (3% of a mean formation energy) in 6 of them, by at most 0.8 eV. The larger ones among them had had about 50 to 65 starts on PET-MAD, where later ones have 112."], "first_starts_that_became_something_else_on_PET-MAD": {"Al(CH3C(O)CC(CH3)O)(C2H5)* + H*": 6, "AlH(CH3C(O)CC(CH3)O)(C2H5)*": 2, "Al(acac)* + C2H5*": 1}, "formation_energy_eV": {"reaction": "Al(solid) + 7 CH4(g) + 2 H2O(g) → Al(C2H5)(acac)* + 10 H2(g)", "rev-vdW-DF2": 2.59, "r²SCAN+rVV10": 3.04, "optB88-vdW": 2.37, "RPBE": 5.99, "range": "3.62 eV, 104% of their mean size (0.67 eV without RPBE)", "signs": "agree"}, "in_rev-vdW-DF2": {"bonded": "Al to 2 Al and 1 Ru; C to 1 Ru (×3); H to 1 Ru; C to 1 Al and 1 Ru; O to 1 Al (×2)", "bonds_to_the_slab_Å": {"Al1–Ru(s)": [2.5], "Al1–Al(s)": [2.78, 2.88], "C9–Ru(s)": [2.39], "H12–Ru(s)": [1.84], "C13–Ru(s)": [2.27], "C13–Al(s)": [2.52], "O14–Al(s)": [1.94], "C15–Ru(s)": [2.19], "C17–Ru(s)": [2.21], "O22–Al(s)": [1.97]}, "own_bonds_Å": {"Al1–C2": 1.97, "C2–C5": 1.53, "C9–H12": 1.21, "C9–C13": 1.48, "Al1–O14": 1.89, "C13–O14": 1.41, "C13–C15": 1.46, "C15–C17": 1.43, "C17–C18": 1.5, "Al1–O22": 1.87, "C17–O22": 1.42}, "bader_charge_e": -0.52, "bader_charges_e": {"Al1": 2.23, "C2": -0.64, "C5": 0.03, "C9": -0.05, "C13": 0.35, "O14": -1.41, "C15": -0.1, "C17": 0.36, "C18": 0.03, "O22": -1.41}, "work_function_eV": {"clean": 4.91, "with_it": 4.39}, "d_band_centre_of_the_bonded_atoms_when_clean_eV": -0.83, "largest_move_of_a_slab_atom_Å": 0.27, "poses_and_their_eV_above_it_on_the_structures_mesh": [["Al to 2 Al and 1 Ru; C to 1 Ru (×3); H to 1 Ru; C to 1 Al and 1 Ru; O to 1 Al (×2)", 0.0], ["Al to 2 Al and 1 Ru; H to 1 Ru (×2); C to 1 Ru (×3); O to 1 Al (×2)", 0.04], ["Al to 2 Al and 1 Ru; C to 1 Al and 1 Ru; O to 1 Al (×2); C to 1 Ru (×2)", 0.12]], "structure_Å": "Al1 0.00 0.00 2.17; C2 -0.43 0.79 3.92; H3 0.18 0.23 4.67; H4 -1.48 0.57 4.16; C5 -0.14 2.29 4.03; H6 -0.78 2.87 3.33; H7 -0.33 2.68 5.04; H8 0.90 2.53 3.77; C9 4.09 -0.89 2.61; H10 4.48 -1.70 3.23; H11 4.06 0.06 3.15; H12 4.99 -0.68 1.84; C13 2.77 -1.20 1.99; O14 1.87 -0.12 1.92; C15 2.17 -2.51 2.19; H16 2.81 -3.27 2.66; C17 0.78 -2.84 2.07; C18 0.25 -4.10 2.70; H19 -0.60 -4.55 2.11; H20 1.02 -4.87 2.83; H21 -0.21 -3.86 3.68; O22 -0.23 -1.85 2.05; Al(s) 1.73 -0.11 -0.01; Al(s) -0.73 -1.92 0.15; Ru(s) -0.76 0.68 -0.12; Ru(s) 4.20 -1.10 0.23; Ru(s) 1.76 -2.96 0.09"}, "run_times": ["a search for a fragment's poses with the learned potential PET-MAD (134 atoms): 1,054 s on 16 vCPUs (AMD EPYC).", "relaxations with a learned potential, and not DFT (134 atoms): 34 s on one shared H100.", "rev-vdW-DF2 relaxation of a slab, 5 runs (112 to 134 atoms): 59 to 808 s each on 16 vCPUs (Intel Xeon).", "rev-vdW-DF2 single point on a slab, with a search for lower electronic states, 4 runs (112 to 134 atoms): 43 to 1,091 s each on 16 vCPUs (AMD EPYC, Intel Xeon).", "r²SCAN+rVV10 single point on a slab, with a search for lower electronic states, 2 runs (112 to 134 atoms): 177 to 351 s each on 16 vCPUs (AMD EPYC).", "optB88-vdW single point on a slab, with a search for lower electronic states, 2 runs (112 to 134 atoms): 105 to 302 s each on 16 vCPUs (AMD EPYC, Intel Xeon).", "RPBE single point on a slab, with a search for lower electronic states, 2 runs (112 to 134 atoms): 69 to 129 s each on 16 vCPUs (AMD EPYC, Intel Xeon).", "rev-vdW-DF2 force constants of an adsorbate by finite differences in the DFT code, 4 runs (134 atoms): 894 to 2,390 s each on 16 vCPUs (AMD EPYC, Intel Xeon)."]}